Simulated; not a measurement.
{"formula": "Sr2Mn3(HPO4)2(PO4)2", "space_group": "P2_1/c", "property": "a calculation that gave no result", "of": {"calculation": "magnetocrystalline anisotropy", "settings": {"functional": "r2SCAN", "self-consistent": false}}, "method": {"name": "magnetocrystalline anisotropy, for the crystal as relaxed in r²SCAN+U (U = 1.7 eV on Mn)", "program": "dft"}, "notes": ["The remaining notes are on the crystal's structure and ground state.", "In our tests on oxides of divalent Mn or Ni, the gap in r²SCAN with a U was mostly too narrow, by up to 1.8 eV.", "r²SCAN+U can choose the wrong magnetic order, or give one to a crystal that really has none."], "caution": "The crystal's structure or ground state is in some doubt; see the notes after the results.", "structure": {"cell": {"a": 7.86, "b": 8.758, "c": 9.655, "beta": 101.67}, "sites": [["Sr", "4e", 0.4265, 0.0231, 0.2662], ["Mn", "2a", 0, 0, 0], ["Mn", "4e", 0.106, 0.6437, 0.0952], ["H", "4e", 0.3954, 0.1575, 0.9285], ["P", "4e", 0.144, 0.2029, 0.7305], ["P", "4e", 0.3503, 0.7155, 0.438], ["O", "4e", 0.0601, 0.1799, 0.8601], ["O", "4e", 0.063, 0.0945, 0.6091], ["O", "4e", 0.1205, 0.1293, 0.1849], ["O", "4e", 0.2427, 0.6246, 0.5244], ["O", "4e", 0.299, 0.6965, 0.2783], ["O", "4e", 0.3419, 0.1715, 0.7746], ["O", "4e", 0.3513, 0.6167, 0.9855], ["O", "4e", 0.4563, 0.1547, 0.0331]], "relaxed_in": "r²SCAN+U (U = 1.7 eV on Mn)", "starting_structure": "a measured one from the Crystallography Open Database"}, "ground_state": {"method": "r²SCAN+U", "program": "dft", "energy_above_hull_meV_per_atom": 0, "magnetic_order": "antiferromagnetic"}, "notes_on_the_results": {"notes": ["The anisotropy is not settled, since the spins' response to spin–orbit coupling comes out unstable. An unstable response may be the method's fault, or the calculated collinear order may be no minimum.", "The remaining notes are on the crystal's structure and ground state.", "In rougher runs, whose k-points may differ, another magnetic order lies only 2.7 meV per Mn above the one that is given, and has a gap in r²SCAN+U that is about 0.4 eV narrower."]}, "run_times": {"this_calculation": ["r²SCAN single point with force-theorem magnetic anisotropy, stopped by an error, 3 runs (54 atoms, 18 k-points, spin-polarised): 2.2 to 3.5 min each on 16 vCPUs (AMD EPYC), summing to 8.2 min."]}}